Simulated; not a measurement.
{"formula": "Cu6TaNbS8", "space_group": "P-4m2", "property": "band gap", "method": {"name": "HSE06, without phonons or spin–orbit coupling, but for the values that name the coupling", "program": "dft", "known_error": "In our tests on nine compounds of Cu with an early transition metal, HSE06 was usually too wide, by 0.3 eV on average, and in two such oxides of Ag it was within 0.25."}, "notes": ["Whether the gap is direct is left open, since the calculated cell is nearly 8 copies of a smaller one, whose bands it folds together.", "The change that spin–orbit coupling makes to the gap is from HSE06 made self-consistent with it."], "values": {"band_gap_eV": 2.68, "gap_type": null, "least_direct_gap_eV": null, "band_gap_with_spin_orbit_eV": 2.66}, "structure": {"cell": {"a": 7.763, "c": 5.489}, "sites": [["Cu", "1a", 0, 0, 0], ["Cu", "1b", 0.5, 0.5, 0], ["Cu", "4i", 0.2495, 0.2495, 0.5], ["Ta", "1c", 0.5, 0.5, 0.5], ["Nb", "1d", 0, 0, 0.5], ["S", "4j", 0.243, 0, 0.2569], ["S", "4k", 0.2574, 0.5, 0.2575]], "relaxed_in": "r²SCAN", "starting_structure": "a calculated one from the Materials Project"}, "ground_state": {"method": "r²SCAN", "program": "dft", "energy_above_hull_meV_per_atom": 0, "band_gap_eV": 1.87, "band_gap_with_spin_orbit_eV": 1.84, "magnetic_order": "none"}, "run_times": {"this_property": ["HSE06 single point with band energies, 2 runs (16 atoms): 35 s (3×3×3 k-mesh, bands at 2 k-points) and 42 s (45 k-points, bands at 6 k-points) on 16 vCPUs (AMD EPYC).", "HSE06+SOC single point with band energies (16 atoms, 3×3×3 k-mesh, bands at 2 k-points): 5.0 min on 16 vCPUs (AMD EPYC).", "Together these used 1.7 vCPU-hours."]}}